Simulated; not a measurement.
{"formula": "FeZn", "space_group": "P4/mmm", "property": "band gap", "method": {"name": "HSE06, without phonons or spin–orbit coupling", "program": "dft", "known_error": "In our tests HSE06 closed several narrow gaps, of up to 0.3 eV, and an optical one of 0.75 eV. A zero can also be false where the real crystal has a lower symmetry."}, "notes": ["The remaining notes are on the crystal's structure and ground state.", "r²SCAN puts the magnetic metals Cr, Fe and Co too low in energy beside many of their compounds, so one that has been made can seem unstable, most of all where that element is among its competing phases.", "r²SCAN can give a metal moments that are too large, or that the real one lacks, and can choose the wrong order."], "structure": {"cell": {"a": 2.536, "c": 3.892}, "sites": [["Fe", "1a", 0, 0, 0], ["Zn", "1d", 0.5, 0.5, 0.5]], "relaxed_in": "r²SCAN", "starting_structure": "a calculated one from the Materials Project"}, "values": {"band_gap_eV": 0.0}, "ground_state": {"method": "r²SCAN", "program": "dft", "energy_above_hull_meV_per_atom": 10, "band_gap_eV": 0.0, "magnetic_order": "ferromagnetic"}, "notes_on_the_results": {"notes": ["Neither spin has a gap at the Fermi level in HSE06."]}, "run_times": {"this_property": ["HSE06 single point with band energies (2 atoms, 576 k-points, bands at 6 k-points, spin-polarised): 10 s on 16 vCPUs (AMD EPYC).", "HSE06 single point (2 atoms, 576 k-points, spin-polarised): 10 s on 16 vCPUs (AMD EPYC).", "Together these used 5.3 vCPU-minutes."]}}